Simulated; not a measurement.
{"fragment": "Pt(CO)", "formula": "PtCO", "face": "Pt(111)", "about": "Part of a network of reactions for the thermal atomic layer deposition of Pt on itself. The slab was cut from the crystal at rev-vdW-DF2's lattice (a = 3.954 Å), and is 6.8 Å thick, with its lowest 50% of atoms held. In rev-vdW-DF2's tests of this slab with Cl, CO and an adatom, a finer k-mesh than the energies' moved an energy of adsorption by up to 0.02 eV (1.5%), a wider cell (where the site was the same) by 0.03 eV (1.7%), and more held layers by 0.04 eV (2.7%), where the percentages are of those energies' mean size.", "method": "Plane-wave PAW DFT. rev-vdW-DF2 made the structures and vibrations, from starts that learned potentials proposed, and r²SCAN+rVV10, optB88-vdW and RPBE are single points on those structures. optB88-vdW is close kin to rev-vdW-DF2, so their agreement shows little, and RPBE has no dispersion, so it binds large fragments too weakly. A star marks what is adsorbed. Each fragment is alone in its cell on a clean face, where a film that grows is crowded and rough. Energies are electronic, with no zero-point energy unless they say so. The slab is Pt76, with its lowest 38 atoms held, in a cell of 1.29 nm² by 25 Å, with a dipole correction. Its k-mesh is 2×2 shifted for structures and 3×3 shifted for energies, which are extrapolated from a Gaussian smearing of 0.2 eV. Each energy had a search for lower electronic states. rev-vdW-DF2's also tested for a magnet, and the other methods have spin only where it found one. Free molecules and solids were relaxed in rev-vdW-DF2 too, in cells and meshes of their own, and each method has one cutoff for them and the slab. Atoms count as bonded within 1.22 times the sum of their covalent radii plus 0.1 Å, and hollows of different stacking aren't told apart. Wavenumbers are with the slab held still, so by the reduced mass the stretch of a bond to one of its atoms is too low, by up to about half where that atom is much the lighter.", "search": "The learned potential PET-MAD relaxed 112 starts, which were made by docking it at random sites. It then tried 64 changes to the lowest. Another learned potential relaxed 144 more starts. DFT relaxed 5 of the proposed structures.", "known_errors": ["Against 9 binding energies of H, O and small molecules on Ru, Rh and Ir, derived from measurements, the mean absolute error was 0.33 eV (29% of the mean size) in rev-vdW-DF2, 0.49 (43%) in r²SCAN+rVV10, 0.33 (29%) in optB88-vdW and 0.29 (25%) in RPBE. In rev-vdW-DF2, all of them were too strong. RPBE's error is mostly that of NH₃ and two alkanes, which it binds too weakly or not at all. In rev-vdW-DF2, 7 differences between them of over 0.2 eV (0.61 on average) were 25% off, and 100% had the right sign. So rev-vdW-DF2 missed our pass mark (0.2 eV and 25%, with differences under 50% off and 85% right in sign). Trends between faces are barely tested. No measured case had a halogen, a precursor or a large ligand, or was on Mo or a compound.", "In all 26 whole reactions that were checked against tabulated enthalpies (of metal halides, carbonyls and RuO₄), all four methods put the way from the gaseous precursor to the film too far uphill, by a mean 1.6 to 1.9 eV a molecule (47% to 57% of the mean size). Their spread doesn't show this error, and how it's shared among the steps is unknown.", "A random 75 early fragments were searched again, about three times as hard and from another seed. In rev-vdW-DF2 that found a state over 0.1 eV lower (3% of a mean formation energy) in 6 of them, by at most 0.8 eV. The larger ones among them had had about 50 to 65 starts on PET-MAD, where later ones have 112."], "formation_energy_eV": {"reaction": "Pt(solid) + CH4(g) + H2O(g) → Pt(CO)* + 3 H2(g)", "rev-vdW-DF2": 1.72, "r²SCAN+rVV10": 1.89, "optB88-vdW": 1.59, "RPBE": 1.79, "range": "0.30 eV, 17% of their mean size (0.30 eV without RPBE)", "signs": "agree"}, "in_rev-vdW-DF2": {"bonded": "Pt to 3 Pt", "bonds_to_the_slab_Å": {"Pt1–Pt(s)": [2.59, 2.65, 2.65]}, "own_bonds_Å": {"Pt1–C2": 1.85, "C2–O3": 1.15}, "bader_charge_e": 0.08, "bader_charges_e": {"Pt1": 0.15, "C2": 1.02, "O3": -1.08}, "work_function_eV": {"clean": 5.95, "with_it": 5.84}, "d_band_centre_of_the_bonded_atoms_when_clean_eV": -2.18, "largest_move_of_a_slab_atom_Å": 0.12, "wavenumbers_cm-1": "36 41 71 80 122 405 414 493 2024", "poses_and_their_eV_above_it_on_the_structures_mesh": [["Pt to 3 Pt", 0.0], ["Pt to 3 Pt", 0.08], ["Pt to 3 Pt; C to 1 Pt", 0.25], ["Pt to 4 Pt; C to 1 Pt", 0.3]], "structure_Å": "Pt1 0.00 0.00 2.03; C2 0.72 -0.98 3.43; O3 1.21 -1.63 4.24; Pt(s) -0.65 -1.59 0.01; Pt(s) -0.97 1.31 0.02; Pt(s) 1.71 0.17 0.01"}, "run_times": ["a search for a fragment's poses with the learned potential PET-MAD (79 atoms): 388 s on 16 vCPUs (Intel Xeon).", "relaxations with a learned potential, and not DFT (79 atoms): 20 s on one shared H100.", "rev-vdW-DF2 relaxation of a slab, 6 runs (76 to 79 atoms): 85 to 1,005 s each on 16 vCPUs (AMD EPYC, Intel Xeon).", "rev-vdW-DF2 single point on a slab, with a search for lower electronic states, 3 runs (76 to 79 atoms): 26 to 482 s each on 16 vCPUs (AMD EPYC).", "r²SCAN+rVV10 single point on a slab, with a search for lower electronic states, 2 runs (76 to 79 atoms): 201 to 284 s each on 16 vCPUs (AMD EPYC).", "optB88-vdW single point on a slab, with a search for lower electronic states, 2 runs (76 to 79 atoms): 106 to 162 s each on 16 vCPUs (AMD EPYC, Intel Xeon).", "RPBE single point on a slab, with a search for lower electronic states, 2 runs (76 to 79 atoms): 88 to 209 s each on 16 vCPUs (Intel Xeon).", "rev-vdW-DF2 force constants of an adsorbate by finite differences in the DFT code (79 atoms): 359 s on 16 vCPUs (AMD EPYC)."]}